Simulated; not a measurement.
{"formula": "Nb3P", "space_group": "P4_2/n", "property": "relaxed structure and formation energy", "method": {"name": "r²SCAN", "program": "dft", "known_error": "On compounds other than oxides and halides in our tests, it missed measured formation enthalpies by 0.06 eV per atom and volumes by 1.6% on average. Its competing phases and elements may have used any of our builds. Put on one zero, their energies agreed within 0.13 meV per atom in nine of ten, but about one magnetic run in fifty ended in another state."}, "notes": ["A learned potential took the relaxation's first steps, and DFT finished it. No distortion of lower symmetry was looked for, except any that an order of spins or orbitals brings, so the crystal may be unstable against one.", "The hull is built from a list of measured and predicted phases of these elements, in the same method. Most of those were relaxed by a learned potential and then loosely by DFT, which in a few left the potential's cell as it was.", "In our tests the cohesive energies of 22 transition metals missed by 0.4 eV per atom on average, and a compound carries its elements' errors in proportion.", "The states at the Fermi level are averaged over about 0.1 eV.", "A label such as Nb1 counts that element's sites, in the structure's order.", "The formation energy is relative to bcc Nb and black P (measured enthalpies usually start from red P or else from white P, which lies higher)."], "values": {"formation_energy_eV_per_atom": -0.728, "energy_above_hull_meV_per_atom": 0, "cohesive_energy_eV_per_atom": 6.4, "band_gap_eV": 0.0, "states_at_fermi_level_per_eV_per_atom": 0.63, "unenhanced_sommerfeld_coefficient_mJ_per_K2_per_mol_of_atoms": 1.49, "density_g_per_cm3": 7.82, "volume_Å3_per_atom": 16.44, "magnetic_order": "none", "dimensions_of_bonding": 3, "is_polar": false, "nearest_neighbours_Å": {"Nb–P": 2.55}, "neighbours": {"Nb1": "3 P (1 at 2.55, 1 at 2.64 and 1 at 2.88 Å) and 11 Nb at 2.81 to 3.52 Å", "Nb2": "4 P at 2.55 to 2.66 Å and 11 Nb at 2.84 to 3.52 Å", "Nb3": "2 P at 2.58 and 2.61 Å and 12 Nb (1 at 2.62 and 11 at 2.95 to 3.19 Å)", "P": "9 Nb at 2.55 to 2.88 Å"}, "lowest_mixture_of_other_formulas": [{"formula": "Nb2P", "space_group": "Pmma", "share_of_atoms": 0.75, "formation_energy_eV_per_atom": -0.931, "structure_is_from": "the Materials Project"}, {"formula": "Nb", "share_of_atoms": 0.25}], "energy_above_that_mixture_meV_per_atom": -30}, "measured": ["Measured: band gap 0 eV (Ti3P type (tP32), a metal, no gap).", "Measured: density 7.875 g/cm³ (X-ray)."], "structure": {"origin_choice": 2, "cell": {"a": 10.14, "c": 5.115}, "sites": [["Nb", "8g", 0.0364, 0.5587, 0.2383], ["Nb", "8g", 0.1048, 0.2371, 0.0169], ["Nb", "8g", 0.1534, 0.664, 0.7239], ["P", "8g", 0.0431, 0.2255, 0.5211]], "relaxed_in": "r²SCAN", "before_relaxation": {"source": "a calculated one from the Materials Project", "space_group": "P4_2/n", "origin_choice": 2, "cell": {"a": 10.179, "c": 5.134}, "sites": [["Nb", "8g", 0.0367, 0.559, 0.2386], ["Nb", "8g", 0.1048, 0.2371, 0.0171], ["Nb", "8g", 0.153, 0.6637, 0.7243], ["P", "8g", 0.0431, 0.2253, 0.5213]]}}, "notes_on_the_results": {"notes": ["Through its 3 P, Nb1 shares edges with 3 Nb, and corners with 18 Nb (Nb–P–Nb 66 to 139°). Through its 4 P, Nb2 shares edges with 7 Nb, and corners with 18 Nb (Nb–P–Nb 68 to 152°). Through its 2 P, Nb3 shares corners with 16 Nb (Nb–P–Nb 66 to 147°).", "Another structure of this formula, one built by analogy with a form of Ta₃P, in space group P4_2/nbc, lies 4 meV per atom above the crystal, which counts as a tie, and has nearly the same volume.", "The relaxed crystal is itself among the listed phases, one from the Materials Project, and the Materials Project or the COD lists a sample in its space group.", "No lower state came from starting with parallel or opposed spins."]}, "run_times": {"relaxation_and_ground_state": ["The learned potential PET-MAD, first guess at the structure, which DFT may not use (32 atoms): 13 s on 4 vCPUs (AMD EPYC).", "r²SCAN single point, 6 runs (32 atoms): from 46 s (24 k-points, spin-polarised) to 3.7 min (180 k-points) on 4 vCPUs, summing to 9.4 min.", "r²SCAN single point, 4 runs (32 atoms, light settings): from 10 s (64 k-points) to 21 s (72 k-points, spin-polarised) on 16 vCPUs, summing to 64 s.", "r²SCAN single point, 3 runs (spin-polarised, light settings): from 3 s to 4 s (both of those: 32 atoms, 72 k-points) on one H100 GPU, summing to 11 s.", "r²SCAN relaxation (32 atoms, 72 k-points, 6 steps): 17 s on 16 vCPUs (AMD EPYC).", "r²SCAN single point with band energies (32 atoms, 80 k-points, bands at 83 k-points): 25 s on 16 vCPUs (AMD EPYC).", "Together these used 67 vCPU-minutes and 11 s of an H100."]}}